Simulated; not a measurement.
{"material": "amorphous Zr₀.₆Pr₀.₄O₁.₈ on monolayer WSe₂", "family": "amorphous insulators on monolayer channels", "design": {"channel": "WSe2", "host": "Zr", "guest": "Pr", "share": 0.4, "nitrogen": 0}, "what": "one cell of amorphous Zr₀.₆Pr₀.₄O₁.₈", "formula": "Pr14Zr21O63", "method": "Quenched from the melt with the learned potential PET-MAD, which also gave the vibrations, and relaxed with its cell in r²SCAN (our DFT code). The gap with vibrations is from one snapshot, so its difference from the gap at rest is noisy. A gap is at Γ. It passes over one filled level for every 20 anions, and up to as many empty ones that are spread over fewer than ten atoms. The optical permittivity is from r²SCAN in VASP.", "check_against_measurements": {"summary": "This method failed its check, against 20 barriers for holes by photoemission on MoS₂ and WS₂ of one or more layers. A change of insulator was 1.31 eV off (root mean square), where 0.5 was allowed and predicting no change gives 1.28. The values were 1.0 eV off, and the worst, one each of TiO₂ and ZnO, 2.5 eV. Three changes of channel on silica were 0.95 eV off, against 0.57. Six conduction edges by internal photoemission were from 0.4 eV too low to 1.4 eV too high. These figures are from before hydrogen was tethered to the anions in the melt. The channel's gap, which the barrier for electrons subtracts, is unchecked, as are the density, the permittivity and the bonds.", "properties": {}}, "known_limit": "Where our DFT code holds a lanthanide's 4f shell in the core, it uses pslibrary's PAW files with an added f projector. That projector was set by agreement with VASP, so a repeat in VASP isn't wholly independent.", "caveats": ["The learned potential treated Pr as La. DFT has Pr with its 4f shell in the core, so the edges leave out any 4f levels.", "By our own rule, a cell is partly crystallised if its cations' strongest Bragg peak is over half a perfect crystal's. Glassy ones have 0.15 to 0.4 of it, and some lie between.", "The hybrid's gaps of these glasses can miss those of real films by about 2 eV either way. Silica's is 9.9 eV against a measured 8.9 (Afanas'ev and Stesmans, 2000)."], "quench_ps": 14.1, "partly_crystallised": false, "density_g_cm3": 5.802, "optical_permittivity_zz": 4.405, "gap_ev": {"r2scan": 4.193, "hse06": 5.253, "dielectric_dependent_pbe0": 5.799, "dielectric_dependent_pbe0_with_vibrations": 5.521}, "cations": {"Pr": {"anions_around": 7.286, "median_bond_angstrom": 2.49}, "Zr": {"anions_around": 6.143, "median_bond_angstrom": 2.11}}, "largest_force_left_ev_angstrom": 0.044, "structure_from_learned_potential": {"lattice_angstrom": [[11.227, 0.0, 0.0], [0.0, 11.227, 0.0], [0.0, 0.0, 11.227]], "sites_fractional": [["O", 0.7929, 0.1278, 0.5894], ["O", 0.9981, 0.7549, 0.3599], ["O", 0.37, 0.9849, 0.4656], ["O", 0.6191, 0.6935, 0.5692], ["Pr", 0.3078, 0.2713, 0.0715], ["Zr", 0.6626, 0.4985, 0.2913], ["O", 0.4899, 0.0889, 0.8007], ["Pr", 0.0557, 0.0732, 0.1927], ["Zr", 0.6649, 0.0451, 0.4606], ["O", 0.9903, 0.4955, 0.2942], ["O", 0.7171, 0.268, 0.9503], ["Pr", 0.2548, 0.7972, 0.1235], ["O", 0.2462, 0.7673, 0.5888], ["O", 0.1225, 0.2278, 0.489], ["O", 0.5378, 0.6443, 0.3075], ["Pr", 0.8171, 0.7446, 0.4815], ["O", 0.7909, 0.0562, 0.8435], ["O", 0.6373, 0.5549, 0.7765], ["Pr", 0.4158, 0.2718, 0.446], ["Zr", 0.8915, 0.2113, 0.9121], ["O", 0.9646, 0.3634, 0.9652], ["O", 0.4615, 0.3861, 0.9413], ["Zr", 0.3822, 0.0402, 0.2651], ["O", 0.8746, 0.6091, 0.6395], ["Zr", 0.1374, 0.1766, 0.6659], ["Zr", 0.3841, 0.5481, 0.2989], ["Zr", 0.9774, 0.7191, 0.7519], ["O", 0.1273, 0.3852, 0.117], ["Pr", 0.4961, 0.979, 0.9745], ["O", 0.6479, 0.8806, 0.3805], ["O", 0.0183, 0.1154, 0.8075], ["O", 0.225, 0.0069, 0.7153], ["O", 0.4986, 0.4031, 0.2803], ["Pr", 0.7554, 0.4755, 0.9422], ["Zr", 0.4514, 0.5575, 0.9855], ["Zr", 0.3043, 0.7634, 0.7706], ["Zr", 0.0899, 0.5158, 0.9874], ["O", 0.0115, 0.0629, 0.5886], ["Zr", 0.8284, 0.9203, 0.9899], ["O", 0.9059, 0.5367, 0.081], ["O", 0.6098, 0.5739, 0.0714], ["Zr", 0.8752, 0.99, 0.6893], ["Zr", 0.5859, 0.5163, 0.6], ["Pr", 0.3272, 0.3746, 0.7736], ["Zr", 0.0806, 0.3935, 0.4129], ["O", 0.2921, 0.6892, 0.3701], ["O", 0.7588, 0.3821, 0.1939], ["O", 0.4326, 0.5466, 0.5019], ["O", 0.9695, 0.8372, 0.6131], ["O", 0.2567, 0.5007, 0.9343], ["O", 0.4673, 0.1294, 0.1092], ["O", 0.2383, 0.1987, 0.8725], ["O", 0.837, 0.3369, 0.7634], ["O", 0.7091, 0.001, 0.0978], ["O", 0.9804, 0.0161, 0.3679], ["Zr", 0.169, 0.0305, 0.904], ["Pr", 0.6471, 0.7849, 0.1775], ["O", 0.6571, 0.833, 0.9603], ["O", 0.9887, 0.5533, 0.8331], ["Zr", 0.9284, 0.1675, 0.4561], ["O", 0.7711, 0.1443, 0.358], ["O", 0.9291, 0.3499, 0.5193], ["O", 0.4443, 0.8861, 0.1697], ["O", 0.0114, 0.9758, 0.9998], ["O", 0.3133, 0.5835, 0.7073], ["O", 0.2982, 0.8939, 0.923], ["O", 0.4417, 0.7021, 0.8809], ["O", 0.8586, 0.7968, 0.1165], ["O", 0.0992, 0.6633, 0.0981], ["O", 0.7335, 0.9105, 0.6087], ["O", 0.1076, 0.3478, 0.7174], ["O", 0.0904, 0.5244, 0.5493], ["O", 0.7767, 0.6438, 0.2892], ["O", 0.2168, 0.9385, 0.2714], ["O", 0.9976, 0.2595, 0.3014], ["O", 0.5455, 0.1238, 0.5716], ["Pr", 0.4668, 0.7899, 0.4651], ["Zr", 0.9507, 0.6641, 0.2125], ["O", 0.2588, 0.4424, 0.3966], ["O", 0.5354, 0.1156, 0.3392], ["O", 0.6814, 0.459, 0.4623], ["O", 0.8575, 0.8277, 0.8239], ["Pr", 0.1259, 0.8988, 0.4641], ["O", 0.4479, 0.8597, 0.687], ["Zr", 0.9436, 0.3648, 0.1587], ["Pr", 0.6348, 0.7672, 0.7673], ["Zr", 0.2535, 0.5952, 0.5372], ["Pr", 0.6456, 0.2173, 0.7403], ["O", 0.1334, 0.758, 0.8213], ["O", 0.3003, 0.1965, 0.2803], ["O", 0.2277, 0.0735, 0.0695], ["O", 0.3556, 0.6019, 0.1317], ["Pr", 0.6698, 0.1877, 0.1687], ["O", 0.5123, 0.3606, 0.6544], ["O", 0.8983, 0.1869, 0.094], ["Zr", 0.9551, 0.4402, 0.6741], ["Zr", 0.3976, 0.038, 0.6515], ["O", 0.3171, 0.207, 0.6257]]}, "structure_after_r2scan": {"lattice_angstrom": [[10.874, 0.078, -0.095], [0.078, 11.35, 0.022], [-0.095, 0.022, 11.357]], "sites_fractional": [["O", 0.7817, 0.1208, 0.577], ["O", 0.9976, 0.7499, 0.3587], ["O", 0.3527, 0.9681, 0.4831], ["O", 0.6289, 0.6857, 0.5678], ["Pr", 0.3203, 0.2881, 0.077], ["Zr", 0.6505, 0.5033, 0.2787], ["O", 0.5137, 0.0647, 0.7859], ["Pr", 0.0723, 0.0912, 0.1985], ["Zr", 0.6518, 0.042, 0.4515], ["O", 0.9863, 0.4936, 0.2933], ["O", 0.7066, 0.2506, 0.9424], ["Pr", 0.2342, 0.8157, 0.0874], ["O", 0.1797, 0.7446, 0.633], ["O", 0.1504, 0.233, 0.4828], ["O", 0.5265, 0.6511, 0.3116], ["Pr", 0.8162, 0.7414, 0.4789], ["O", 0.808, 0.0534, 0.8357], ["O", 0.6487, 0.5567, 0.7723], ["Pr", 0.3759, 0.2543, 0.4405], ["Zr", 0.8902, 0.2137, 0.9121], ["O", 0.9476, 0.3732, 0.9627], ["O", 0.4877, 0.404, 0.9548], ["Zr", 0.3776, 0.0373, 0.2308], ["O", 0.8821, 0.6141, 0.6402], ["Zr", 0.1381, 0.1868, 0.6627], ["Zr", 0.3671, 0.5624, 0.3081], ["Zr", 0.0073, 0.721, 0.7354], ["O", 0.1224, 0.3806, 0.1153], ["Pr", 0.5156, 0.984, 0.9682], ["O", 0.6454, 0.8777, 0.3738], ["O", 0.0384, 0.1418, 0.8219], ["O", 0.2217, 0.0204, 0.7215], ["O", 0.4718, 0.4187, 0.2632], ["Pr", 0.7231, 0.4586, 0.9462], ["Zr", 0.4378, 0.5666, 0.0085], ["Zr", 0.3032, 0.7581, 0.7846], ["Zr", 0.0815, 0.5195, 0.9875], ["O", 0.0079, 0.0743, 0.5947], ["Zr", 0.8443, 0.9125, 0.983], ["O", 0.8987, 0.5386, 0.0797], ["O", 0.6062, 0.5841, 0.0902], ["Zr", 0.8694, 0.9814, 0.679], ["Zr", 0.5923, 0.5113, 0.5949], ["Pr", 0.3435, 0.376, 0.7839], ["Zr", 0.0725, 0.3929, 0.4176], ["O", 0.2781, 0.7006, 0.4094], ["O", 0.7429, 0.3811, 0.1806], ["O", 0.4319, 0.554, 0.5083], ["O", 0.9641, 0.8438, 0.5993], ["O", 0.2635, 0.4872, 0.956], ["O", 0.4774, 0.1366, 0.1009], ["O", 0.2708, 0.2098, 0.8922], ["O", 0.8327, 0.3347, 0.7607], ["O", 0.7202, 0.001, 0.0832], ["O", 0.997, 0.0221, 0.3693], ["Zr", 0.1843, 0.0508, 0.9057], ["Pr", 0.6479, 0.7864, 0.1726], ["O", 0.6683, 0.8299, 0.9533], ["O", 0.0078, 0.5556, 0.8225], ["Zr", 0.9232, 0.163, 0.4517], ["O", 0.7665, 0.1331, 0.3511], ["O", 0.938, 0.3326, 0.5333], ["O", 0.4462, 0.8872, 0.1476], ["O", 0.0325, 0.9731, 0.0059], ["O", 0.3213, 0.5796, 0.7179], ["O", 0.3112, 0.9062, 0.9093], ["O", 0.4414, 0.6999, 0.8971], ["O", 0.8639, 0.7979, 0.1169], ["O", 0.0974, 0.6585, 0.1014], ["O", 0.7189, 0.9076, 0.6039], ["O", 0.1216, 0.3555, 0.7208], ["O", 0.081, 0.5184, 0.5509], ["O", 0.7709, 0.6441, 0.2873], ["O", 0.2182, 0.9311, 0.259], ["O", 0.9859, 0.2633, 0.3062], ["O", 0.5313, 0.1236, 0.5592], ["Pr", 0.4736, 0.7862, 0.4688], ["Zr", 0.9497, 0.6621, 0.2125], ["O", 0.2536, 0.4475, 0.4058], ["O", 0.5186, 0.1079, 0.3306], ["O", 0.6768, 0.4584, 0.4485], ["O", 0.8767, 0.8279, 0.8126], ["Pr", 0.1338, 0.8827, 0.4528], ["O", 0.4382, 0.8411, 0.6823], ["Zr", 0.9387, 0.3699, 0.157], ["Pr", 0.6414, 0.7595, 0.7638], ["Zr", 0.2467, 0.5906, 0.5539], ["Pr", 0.651, 0.2071, 0.7237], ["O", 0.1407, 0.7458, 0.8661], ["O", 0.2782, 0.1894, 0.267], ["O", 0.2505, 0.0671, 0.0753], ["O", 0.3389, 0.6288, 0.1459], ["Pr", 0.6779, 0.1814, 0.1638], ["O", 0.5223, 0.3623, 0.6633], ["O", 0.9053, 0.1918, 0.0927], ["Zr", 0.9558, 0.4424, 0.6819], ["Zr", 0.3952, 0.0295, 0.6518], ["O", 0.3243, 0.2081, 0.6408]]}, "run_times": ["r²SCAN and HSE06 on the channel in our DFT code, 2 runs (3 to 12 atoms): 24 to 45 s each on 16 vCPUs (AMD EPYC, Intel Xeon).", "melt, quench and vibrations of the glass with PET-MAD, 6 runs (98 atoms): 1,494 to 2,670 s each on 4 vCPUs (AMD EPYC).", "r²SCAN relaxation of the glass in our DFT code, 6 runs (98 atoms): 124 to 771 s each on 16 vCPUs (AMD EPYC, Intel Xeon).", "levels of the glass in our DFT code, once with HSE06 and twice with dielectric-dependent PBE0, 6 runs (98 atoms): 216 to 422 s each on 16 vCPUs (AMD EPYC, Intel Xeon).", "melt and quench of the film with PET-MAD, 16 runs (124 atoms): 1,286 to 2,872 s each on 4 vCPUs (AMD EPYC, Intel Xeon).", "relaxation of the sheet on the film with PET-MAD and D3, 16 runs (160 atoms): 384 to 839 s each on 4 vCPUs (AMD EPYC).", "r²SCAN+rVV10 relaxation of the stack in our DFT code, 16 runs (160 atoms): 88 to 340 s each on 16 vCPUs (AMD EPYC, Intel Xeon)."]}